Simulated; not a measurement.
{"formula": "CoNi2CuN", "space_group": "P4/mmm", "property": "orbital make-up of the electronic states", "method": {"name": "r²SCAN, with Löwdin's projections of the states", "program": "our DFT code", "known_error": "In our tests on 61 crystals, our DFT code and VASP agreed within 0.05 eV on a centre and 1 point on a share nine times in ten, but another choice of orbitals often changes a share by 10 to 60% of itself, and typically moves a centre by 0.1 eV, or by 0.3 for an early metal's d and 0.7 for a metal's p."}, "notes": ["Our DFT code projects the states on free atoms' orbitals, made orthogonal by Löwdin's method, and our own script averages over energy, so counts and shares are approximate.", "A shell's centre is the mean energy of the middle 80% of its filled states, over all its element's atoms, and its marks are the means around their 10% and 90% points. Its count includes its share of the bonds, so a formally empty shell has one too.", "What a shell has below the lowest energy that is counted, as in the 2s bands of N, O and F, is left out, so its count can be short.", "Energies are from the Fermi level, and states are counted down to −12 eV. A shell may have gaps between its marks, so its centre is a mean and needn't be a level. Weight in a distant band can pull a mark far out, and the centre too.", "Densities of states are of both spins, and are converged to about 5%, except beside narrow peaks and in dips. Those at the Fermi level are averaged over about 0.1 eV, so beside a steep edge they take in its tail.", "The rest of the states lies in shells that aren't named, such as most elements' outer s, or in no orbital, as between the atoms. Most metals' empty p shells aren't projected on, so their neighbours' counts and shares take in part of that weight.", "The remaining notes are on the crystal's structure and ground state.", "r²SCAN can give a metal moments that are too large, or that the real one lacks, and can choose the wrong order."], "structure": {"cell": {"a": 3.722, "c": 3.699}, "sites": [["Co", "1a", 0, 0, 0], ["Ni", "2e", 0, 0.5, 0.5], ["Cu", "1c", 0.5, 0.5, 0], ["N", "1b", 0, 0, 0.5]], "relaxed_in": "r²SCAN", "starting_structure": "a calculated one from the Alexandria database"}, "values": {"filled_shells": {"Co 3d": {"electrons_per_atom": 7.6, "centre_eV": -2.75, "lower_mark_eV": -5.5, "upper_mark_eV": -0.7}, "Ni 3d": {"electrons_per_atom": 8.8, "centre_eV": -2.0, "lower_mark_eV": -4.5, "upper_mark_eV": -0.7}, "Cu 3d": {"electrons_per_atom": 9.8, "centre_eV": -2.5, "lower_mark_eV": -3.7, "upper_mark_eV": -1.2}, "N 2p": {"electrons_per_atom": 4.3, "centre_eV": -7.01, "lower_mark_eV": -8.5, "upper_mark_eV": -2.9}}, "states_at_the_fermi_level_per_eV_per_atom": 0.57, "mean_states_per_eV_per_atom_in_ranges_from_the_fermi_level": {"−1.5 to 0 eV": 1.5, "−0.3 to 0 eV": 0.53, "0 to 0.3 eV": 0.56, "0 to 1.5 eV": 0.44}, "shares_at_the_fermi_level_percent": {"Ni 3d": 52, "Co 3d": 25, "N 2p": 7, "Cu 3d": 6, "the rest": 10}, "states_at_the_fermi_level_per_eV_per_atom_of_its_element": {"Co 3d": 0.71, "Ni 3d": 0.74, "Cu 3d": 0.16, "N 2p": 0.19}}, "ground_state": {"method": "r²SCAN", "program": "our DFT code", "energy_above_hull_meV_per_atom": 26, "magnetic_order": "ferromagnetic"}, "notes_on_the_results": {"notes": ["Within 1.5 eV of the Fermi level the density of states, per eV and atom and averaged over about 0.1 eV, is highest (2.25) at −1.25 eV. Within 1.5 eV of the Fermi level it is lowest (0.15) at the upper end of that range."]}, "run_times": {"this_property": ["Our DFT code, r²SCAN single point with density of states (5 atoms, 10×10×10 k-mesh, 18×18×18 k-mesh for the density of states, spin-polarised): 31 s on 16 vCPUs (AMD EPYC)."]}}